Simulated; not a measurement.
{"formula": "Ba2ScTaO6", "space_group": "Fm-3m", "property": "point defect", "of": {"defect": "Mg on Sc's site"}, "method": {"name": "r²SCAN supercell at one k-point, searched from several starting structures in PBEsol, relaxed in VASP, given its energies by single points in our DFT code, corrected for its size, and set against HSE06's band edges", "program": "VASP 6.6.1 for the supercells' structures, with our DFT code for their energies, our DFT code for the band edges and the permittivity, and pydefect 0.10.1 for the correction", "known_error": "Twenty-four acceptors' levels were 0.26 eV from measured ones on average, and mostly too deep, and localised holes were up to 0.8 eV too deep; formation energies were 0.5 eV off for Schottky and Frenkel pairs, nearly all in halides, and a like calculation of neutral oxygen vacancies was 0.8 eV off. All those tests but the oxygen vacancies' had VASP's energies for the supercells, and not our DFT code's. The cells weren't relaxed again in our DFT code, which would usually change the energies only slightly. A capture's relaxation and emission peak are more sensitive to that."}, "notes": ["Its structure at a charge of +1 isn't described here, and may differ by bonds that are broken or made. Only the nearest neighbours are listed, so longer bonds may be left out. In such a compound of Ta, HSE06's gap may be too wide as well as too narrow, and the levels' depths err with it. The edges' error also passes into the formation energies of charged states, and of those with a shallow or localised carrier.", "The remaining notes are on the crystal's structure and ground state.", "In a wide-gap oxide of Ti, V, Nb, Ta, Mo or W, the gap in r²SCAN is typically 0 to 15% below the measured edge of absorption, by our tests."], "caution": "Some of these results are doubtful; see the notes after them.", "structure": {"cell": {"a": 8.237}, "sites": [["Ba", "8c", 0.25, 0.25, 0.25], ["Sc", "4a", 0, 0, 0], ["Ta", "4b", 0.5, 0.5, 0.5], ["O", "24e", 0.2574, 0, 0]], "relaxed_in": "r²SCAN", "starting_structure": "a calculated one from the Materials Project"}, "values": {"host_band_gap_eV": 4.66, "stable_charges": null, "transition_levels": [{"charges": "+2/+1", "above_valence_band_eV": null, "below_conduction_band_eV": null}, {"charges": "+1/0", "above_valence_band_eV": null, "below_conduction_band_eV": null}, {"charges": "0/-1", "above_valence_band_eV": 0.58, "below_conduction_band_eV": 4.08, "kind": "hole localised at the defect"}], "formation_energy_with_fermi_level_at_valence_band_top_eV": {"+2": -0.09, "+1": null, "0": 1.04, "-1": 1.61}, "formation_energy_with_fermi_level_in_mid_gap_eV": -0.72, "growth_for_these_energies": {"favours_the_defect": "most", "chemical_potentials_from_elements_at_0_K_eV": {"Mg": -4.85, "Sc": -8.74}, "in_equilibrium_with": ["O₂ gas at 1000 K and 1 bar", "solid BaO from the Materials Project", "solid MgO from the Materials Project", "solid Ba₃MgTa₂O₉ from the Materials Project"]}, "unpaired_electrons": {"+2": 1, "+1": 0, "0": 1, "-1": 0}, "capture_of_a_carrier": {"charge_before": 0, "captures": "electron", "zero_phonon_line_eV": 4.08, "relaxation_energy_eV": 1.13, "mean_phonon_energy_meV": 50, "huang_rhys_factor": 22.6, "classical_barrier_to_nonradiative_capture_eV": 1.94, "emission_peak_if_radiative_eV": 2.96, "emission_width_at_300_K_eV": 0.65}}, "ground_state": {"method": "r²SCAN", "program": "our DFT code", "energy_above_hull_meV_per_atom": 0, "magnetic_order": "none"}, "notes_on_the_results": {"notes": ["Charges from +3 to −1 were calculated, in a supercell of 60 atoms whose images lie 10.1 Å apart. There, at one mean-value k-point, away from Γ, VASP relaxed 15 defect structures with PBEsol, and then, with r²SCAN, the best at each charge that the defect held. A relaxation stops, often at its first step in the second functional, once it is predicted to gain under 4 meV more in the first or 8 meV in the second, and that gain is counted. One that runs out of steps may have up to 50 meV left. The size correction (after Kumagai and Oba) uses a static permittivity of 38.", "Aligned by the mean electrostatic potential, HSE06's valence-band top lies 0.72 eV below r²SCAN's, and its conduction-band bottom 0.35 eV above r²SCAN's, whose gap is 3.59 eV with the supercell's settings. These values leave out spin–orbit coupling, which narrows the ground state's gap by 0.07 eV. Unless it is said below, a deep level stays put while those edges move, so its depth changes by that edge's shift.", "The formation energies and levels are from single points in our DFT code with r²SCAN, at the same k-point, on the structures that VASP relaxed: the perfect cell's and the defect's at charges of +2, +1 and −1, and also as the trapped hole distorts it. The elements' energies are our DFT code's too, as the chemical potentials are. The structures, the spins, the orbitals that decide which states count and the relaxation that follows a capture are VASP's. So are r²SCAN's own gap and band edges above, and the energy by which the perfect crystal traps a carrier, which therefore compares only roughly with the energies here.", "At the level (0/−1) the hole is localised on a single O (one with 4 Ba, 1 Mg and 1 Ta neighbours). Its energy is taken from the orbital that it empties, in the distorted cell with that orbital filled, since r²SCAN would spread it out, and moves with the valence-band top from r²SCAN to HSE06.", "At a charge of −1, it has 6 O at 2.14 Å, where Sc had 6 O at 2.12 Å. At a charge of +2, with one unpaired electron and 68% of the atoms' spin on two O, it has 6 O at 1.91 to 2.20 Å, where Sc had 6 O at 2.12 Å, and lies 0.4 Å off the site, and one O atom has moved 1.5 Å off its site, and two O have formed a bond of 1.40 Å. At a charge of 0 the defect has the localised hole. 70% of its orbital is on one O, with 14% in all on two more O nearby. The first O's bond to Ta, of 1.96 Å, lengthens by 0.20 Å, its bond to Mg, of 2.14 Å, shortens by 0.01 Å, and its 4 bonds to Ba, of 2.89 Å, lengthen by 0.05 Å.", "At a charge of 0 the defect can capture an electron from the conduction-band bottom, which frees 4.08 eV. The atoms then move, by 2.6 amu^½ Å in mass-weighted distance, and give 1.13 eV to phonons, so the emission peaks at 2.96 eV. Of that relaxation, 0.39 eV is the correction for the cell's size, mostly for the ions' polarisation beyond it. The motion and its forces are only those within the cell. By the forces that set off that motion, the phonons' mean energy is 50 meV, and so the Huang–Rhys factor is 23. That makes the band 0.56 eV wide at half its height in the cold, and 0.65 eV at 300 K. The two states' parabolas cross 1.9 eV up, which is the classical barrier to capture without light. Any error in HSE06's gap passes into these energies. Stiff modes rule the phonons' mean energy, so the Huang–Rhys factor is a lower bound. In our tests in GaN, this method's emission peaks were 0.15 to 0.9 eV too low.", "The closed shell at a charge of +1 came out unstable beside a stable open one, from whose structure it wasn't started. So a lower form or spin of it may have been missed, and its energy and levels aren't settled. By this method a hole also traps itself in the perfect crystal, by 0.33 eV, so no more than the rest of its depth binds it to the defect.", "These numbers aren't settled, and are only for information. The charges that came out stable are +2, 0 and −1. Counted from the valence-band top, the runs put the level (+2/0) at 0.56 eV.", "O₂ is taken as no richer than at 1000 K and 1 bar, and all else is at 0 K. With the Fermi level near enough to the valence-band top, or less than 3.04 eV below the conduction-band bottom, its energy may be below zero, and if so it would form until it had pushed the Fermi level back.", "At one or more charges, the potentials at the distant atoms, on which the correction for the supercell's size is aligned, disagree among themselves. So that correction is unusually uncertain there, and the values that it's likeliest to spoil aren't given."]}, "run_times": {"this_property": ["Our DFT code, HSE06 single point (10 atoms, 4×4×4 k-mesh): 11 s on 16 vCPUs (AMD EPYC).", "Our DFT code, r²SCAN single point with band energies (10 atoms, 5×5×5 k-mesh, bands at 4 k-points): 7 s on 4 vCPUs (AMD EPYC).", "Our DFT code, r²SCAN DFPT Γ-point phonons, permittivity and Born charges with their ground state (10 atoms, 4×4×4 k-mesh, further k-points of its own for the field's response): 33 s on 4 vCPUs (AMD EPYC).", "pydefect, finite-size charge corrections, 20 runs: 2 to 5 s each on 4 vCPUs (Intel Xeon), summing to 61 s.", "Our DFT code, r²SCAN single point, 5 runs (60 atoms, 1 k-point): from 6 s to 44 s (spin-polarised, charged cell) on 4 vCPUs (Intel Xeon), summing to 2.0 min.", "Our DFT code, r²SCAN single point with band energies (10 atoms, 5×5×5 k-mesh, bands at 16 k-points): 7 s on 4 vCPUs (Intel Xeon).", "Its runs, timed or not, include those on the perfect crystal, and any on an element, but not those behind its hull of competing phases."]}}